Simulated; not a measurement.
{"formula": "Nb3V8Sb", "space_group": "P3m1", "property": "Bader charges", "method": {"name": "r²SCAN, with Bader's analysis of the density", "program": "our DFT code", "known_error": "In our tests on over 100 crystals, our DFT code's and VASP's mean charges of an element differed by 0.01 e in the median, and by about 0.3 e at most, in perchlorates, where our DFT code's match a calculation with all the electrons."}, "notes": ["Sites are numbered by element in the order of the structure's list, and are given only where an element's atoms differ by 0.05 e or more.", "A Bader charge is not an oxidation state: in a salt it's usually smaller, and in an alloy it also counts how the atoms share the space.", "Our own script averages the atoms' charges, and gives any maximum of the density on a bond between two like atoms of a non-metal or metalloid to those atoms.", "Electrons between the atoms, as in an electride, count as an atom's unless the density has a maximum there.", "The values leave out spin–orbit coupling."], "values": {"mean_charges_e": {"Nb": 0.4, "V": -0.03, "Sb": -0.92}, "charges_of_unlike_sites_e": {"Nb1": 0.32, "Nb2": 0.47, "Nb3": 0.4, "V1": -0.1, "V2": -0.02, "V3": -0.04, "V4": -0.01}, "mean_basin_volumes_Å3": {"Nb": 17.0, "V": 13.4, "Sb": 23.4}}, "structure": {"cell": {"a": 5.04, "c": 8.249}, "sites": [["Nb", "1a", 0, 0, 0], ["Nb", "1a", 0, 0, 0.3712], ["Nb", "1b", "1/3", "2/3", 0.4926], ["V", "1c", "2/3", "1/3", 0.436], ["V", "1c", "2/3", "1/3", 0.9381], ["V", "3d", 0.4986, 0.5014, 0.1862], ["V", "3d", 0.8357, 0.1643, 0.6806], ["Sb", "1b", "1/3", "2/3", 0.8691]], "relaxed_in": "r²SCAN", "starting_structure": "a calculated one from the Alexandria database"}, "ground_state": {"method": "r²SCAN", "program": "our DFT code", "energy_above_hull_meV_per_atom": 90, "magnetic_order": "none"}, "run_times": {"this_property": ["Our DFT code, r²SCAN single point with Bader charges (12 atoms, 576 k-points): 87 s on 4 vCPUs (Intel Xeon)."]}}